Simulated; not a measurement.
{"formula": "SrCa(CO3)2", "space_group": "Pmc2_1", "property": "point defect", "of": {"defect": "interstitial H"}, "method": {"name": "HSE06 supercell at one k-point, with the atoms held where r²SCAN left them after a search in PBEsol, and corrected for its size", "program": "VASP 6.6.1, with our DFT code for the band gap and the permittivities, and pydefect 0.10.1 for the correction", "known_error": "Hydrogen's levels were 0.09 eV from measured ones on average in eight semiconductors, though in wide gaps it came out deep where a shallow state is also seen."}, "notes": ["Charges from +1 to −1 were calculated, in a supercell of 80 atoms whose images lie 10.5 Å apart. There, at one mean-value k-point, away from Γ, VASP relaxed ten defect structures with PBEsol, and then, with r²SCAN, the best at each charge that the defect held. A relaxation stops, often at its first step in the second functional, once it is predicted to gain under 4 meV more in the first or 8 meV in the second, and that gain is counted. One that runs out of steps may have up to 50 meV left. The size correction (after Kumagai and Oba) uses a static permittivity of 6.3 to 9.4 by axis.", "Only its likeliest places were calculated, so a lower one may have been missed. Only the nearest neighbours are listed, so longer bonds may be left out.", "The remaining notes are on the crystal's structure and ground state.", "The gap in r²SCAN is typically 20 to 30% too narrow, by our tests."], "caution": "Some of these results are doubtful; see the notes after them.", "values": {"host_band_gap_eV": 6.79, "stable_charges": [1, -1], "transition_levels": [{"charges": "+1/-1", "above_valence_band_eV": 3.46, "below_conduction_band_eV": 3.33}]}, "structure": {"cell": {"a": 5.246, "b": 6.393, "c": 7.343}, "sites": [["Sr", "2a", 0, 0.1115, 0], ["Ca", "2b", 0.5, 0.4823, 0.2947], ["C", "2a", 0, 0.4139, 0.5835], ["C", "2b", 0.5, 0.0383, 0.3222], ["O", "2a", 0, 0.2436, 0.6702], ["O", "2b", 0.5, 0.1504, 0.881], ["O", "4c", 0.211, 0.4923, 0.041], ["O", "4c", 0.2884, 0.1372, 0.2967]], "relaxed_in": "r²SCAN", "starting_structure": "a calculated one from the Materials Project"}, "ground_state": {"method": "r²SCAN", "program": "our DFT code", "energy_above_hull_meV_per_atom": 3, "magnetic_order": "none"}, "notes_on_the_results": {"notes": ["VASP then ran HSE06 on four of the defect's structures and on the perfect cell, with the atoms held. Those are the states that were stable in r²SCAN or might become so, and the hybrid hasn't tested any other charge. The valence-band top is the perfect cell's highest level, moved by r²SCAN's step from its k-point to the true top, and the gap of 6.8 eV is HSE06's by our DFT code.", "As the Fermi level rises through the gap, the defect's charge goes from +1 to −1. (+1/−1) lies 3.46 eV above the valence-band top and 3.33 eV below the conduction-band bottom. It takes more than one electron at once (negative U), and there the charge 0 lies 1.14 eV higher.", "Counting from the valence-band top, the study from r²SCAN's energies, in the same gap, has (+1/−1) at 3.33 eV.", "At a charge of +1, it has 2 O at 1.14 to 1.30 Å, and one O atom has moved 0.7 Å towards it. At a charge of −1, it has 1 C at 1.13 Å.", "HSE06 often makes so wide a gap too narrow, by a few tenths of an eV or, in the widest, by over 2 eV, so levels may lie further from one edge or both than is given, and one just inside the true gap may be missed."]}, "run_times": {"this_property": ["Our DFT code, r²SCAN single point (20 atoms, 54 k-points): 20 s on 4 vCPUs (AMD EPYC).", "Our DFT code, HSE06 single point with band energies (20 atoms, 24 k-points, bands at 2 k-points): 55 s on 16 vCPUs (AMD EPYC).", "Our DFT code, r²SCAN single point with band energies (20 atoms, 72 k-points, bands at 4 k-points): 20 s on 4 vCPUs (AMD EPYC).", "Our DFT code, r²SCAN DFPT Γ-point phonons, permittivity and Born charges with their ground state (20 atoms, 54 k-points, further k-points of its own for the field's response): 51 s on 16 vCPUs (AMD EPYC).", "pydefect, finite-size charge corrections, 21 runs: 2 to 4 s each on 4 vCPUs, summing to 53 s.", "Its runs, timed or not, include those on the perfect crystal, and the semilocal search for the defect's structures."]}}